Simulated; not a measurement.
{"formula": "CoAs3", "space_group": "Im-3", "property": "point defect", "of": {"defect": "As vacancy"}, "method": {"name": "DD-RSH-CAM supercell at one k-point, with the atoms held where r²SCAN left them after a search in PBEsol, and corrected for its size", "program": "VASP 6.6.1, with our DFT code for the band gap and the permittivities, and pydefect 0.10.1 for the correction"}, "notes": ["Charges from +3 to −3 were calculated, in a supercell of 64 atoms whose images lie 11.6 Å apart. There, at one mean-value k-point, away from Γ, VASP relaxed 24 defect structures with PBEsol, and then, with r²SCAN, the best at each charge that the defect held. A relaxation stops, often at its first step in the second functional, once it is predicted to gain under 4 meV more in the first or 8 meV in the second, and that gain is counted. One that runs out of steps may have up to 50 meV left. The size correction (after Kumagai and Oba) uses a static permittivity of 24, from our DFT code's perturbation theory with r²SCAN. That functional gives this crystal a direct gap of only 0.18 eV, so the permittivity is a rough one, from a coarse k-mesh that avoids the points of high symmetry.", "VASP then ran DD-RSH-CAM on four of the defect's structures and on the perfect cell, with the atoms held. Those are the states that were stable in r²SCAN or might become so, and the hybrid hasn't tested any other charge. The valence-band top is the perfect cell's highest level, moved by r²SCAN's step from its k-point to the true top, and the gap of 0.4 eV is DD-RSH-CAM's by our DFT code. DD-RSH-CAM's share of exact exchange falls from 100% at short range to 4% at long range, which is the inverse of the crystal's electronic permittivity, and is half way between at 0.4 Å. Where a band edge is made of d levels whose shell isn't full, DD-RSH-CAM's gap can be far too wide: by 1 to 3 eV in the monoxides from MnO to NiO (Liu et al., 2020, J. Phys.: Condens. Matter 32, 015502). In our tests it is 0.7 eV too wide in TiO₂, whose shell is empty, and in LiCoO₂, whose cobalt has no moment, it is 6.5 eV where HSE06 gives 4.2.", "Each charge's spin was chosen at a k-point that splits degenerate levels, and in PBEsol unless another came close there, so a higher one may be the true one."], "caution": "Some of these results are doubtful; see the notes after them.", "structure": {"cell": {"a": 8.2}, "sites": [["Co", "8c", 0.25, 0.25, 0.25], ["As", "24g", 0, 0.1507, 0.3417]], "relaxed_in": "r²SCAN", "starting_structure": "a measured one from the Crystallography Open Database"}, "values": {"host_band_gap_eV": 0.35, "stable_charges": null, "transition_levels": [{"charges": "0/-1", "above_valence_band_eV": null, "below_conduction_band_eV": null}, {"charges": "-1/-2", "above_valence_band_eV": null, "below_conduction_band_eV": null}]}, "ground_state": {"method": "r²SCAN", "program": "our DFT code", "energy_above_hull_meV_per_atom": 0, "magnetic_order": "none"}, "notes_on_the_results": {"notes": ["Those differ slightly, which adds to the error of any difference between the runs, and can by itself fail a check.", "A carrier is widely spread in the hybrid. In so small a cell its exchange with itself and the size correction then make its level too deep, so that isn't settled. In our tests such acceptors came out 0.15 to 0.35 eV deeper than measured.", "A charge of −3 isn't counted, since its last carriers may belong to the host, and stay near the defect only in so small a cell. But it may be a real state of the defect.", "As the Fermi level rises through the gap, the defect's charge seems to go from 0 to −1, then −2, then −3. (0/−1) isn't settled: at a charge of 0, a further hole may well be held like the one before it, but this method can't show by how much. (−1/−2) isn't settled: at a charge of −1, a further hole may well be held like the one before it, but this method can't show by how much. (−2/−3) isn't settled, and came out 0.35 eV above the valence-band top and 0.01 eV below the conduction-band bottom. It isn't known whether the defect can turn positive.", "Counting from the valence-band top, the study from r²SCAN's energies, in HSE06's gap of 0.6 eV, has (0/−1) not settled; (−1/−2) at 0.31 eV. That puts (−1/−2) 0.30 eV below HSE06's conduction-band bottom. Not all of that study's levels are settled.", "At a charge of −2, with one unpaired electron, its 2 nearest Co (at first 2.33 Å away) move about 0.05 Å outwards, and its 2 nearest As (at first 2.47 to 2.60 Å away) move by up to 0.3 Å outwards and 0.3 Å inwards. At a charge of −3, with two unpaired electrons, its 2 nearest Co (at first 2.33 Å away) move about 0.05 Å outwards, and its 2 nearest As (at first 2.47 to 2.60 Å away) move about 0.15 Å inwards.", "At a charge of −2, DD-RSH-CAM leaves a force of 1.0 eV/Å, net of any in the perfect cell, on an atom, so that state might gain up to some tenths of an eV by relaxing. At a charge of −2 a carrier has a wide orbital, which in so small a cell gains up to 0.09 eV too much by exchange with itself, so it may be bound that much less.", "At a charge of −2 and −3 the host's own atoms have taken moments in the hybrid, which the runs without spin lack. That can make it far too stable, so these levels and energies can't be trusted. This method has missed carriers that trap themselves on low-spin Co in its oxides, so it may miss one on Co here, and a level near a band edge may in truth be deeper. That near the conduction-band bottom, and at so high a charge, (−2/−3) may not lie in the gap at all, given the error of the correction for the cell's size.", "These further numbers aren't settled. By DD-RSH-CAM's own states, at 0, −1, −2 and −3, (−1/−2) lies 0.81 eV inside the valence band, and (0/−1) lies 0.58 eV inside the valence band. The energy of so spread a hole depends on the cell. At its one k-point, the perfect crystal's highest filled level lies 0.98 eV below the valence-band top, and the hole gains up to 0.09 eV by exchange with itself.", "In r²SCAN another spin lay about as low at a charge of −2. The hybrid wasn't run with that spin, so such a charge may be more stable than it seems here.", "The remaining notes are on the crystal's structure and ground state.", "In r²SCAN, a gap as narrow as this crystal's is often half the real one, or less."], "on_the_method": {"known_error": "This sort of defect wasn't checked systematically, but donors' levels deeper than 0.1 eV were 0.4 eV from measured ones on average, and anion vacancies' 0.2 eV."}}, "run_times": {"this_property": ["Our DFT code, r²SCAN DFPT permittivity and Born charges with their ground state (16 atoms, 6×6×6 k-mesh, 13×13×13 k-mesh for the density and further k-points of its own for the field's response): 7 s on one H100 GPU.", "Our DFT code, RPA@r²SCAN dielectric matrix at one q-point with its ground state, with its SCF unconverged, 3 runs (16 atoms, 2 k-points, 1,150 empty bands, 150 eV screening cutoff): 7 to 28 s each on 16 vCPUs, summing to 54 s.", "Our DFT code, DD-RSH-CAM single point (16 atoms, 4×4×4 k-mesh): 87 s on 16 vCPUs (Intel Xeon).", "Our DFT code, DD-RSH-CAM's screened stand-in single point with band energies, 2 runs (16 atoms, 4×4×4 k-mesh): 1.9 min (bands at 1 k-point) and 3.1 min (bands at 2 k-points) on 16 vCPUs (Intel Xeon).", "Our DFT code, r²SCAN single point (16 atoms, 32 k-points): 14 s on 4 vCPUs (Intel Xeon Platinum 8175M).", "Our DFT code, HSE06 single point with band energies, 2 runs (16 atoms, 4×4×4 k-mesh): 55 s (bands at 2 k-points) and 2.3 min (bands at 1 k-point) on 16 vCPUs.", "Our DFT code, r²SCAN single point with band energies (16 atoms, 4×4×4 k-mesh, bands at 4 k-points): 8 s on 4 vCPUs (Intel Xeon 6975P-C).", "Our DFT code, r²SCAN DFPT permittivity and Born charges with their ground state (16 atoms, 3×3×3 k-mesh): 26 min on 4 vCPUs (Intel Xeon 6975P-C).", "Our DFT code, r²SCAN DFPT Γ-point phonons with their ground state (16 atoms, 3×3×3 k-mesh): 93 min on 4 vCPUs (Intel Xeon Platinum 8124M).", "pydefect, finite-size charge corrections, 32 runs: 2 to 3 s each on 4 vCPUs, summing to 71 s.", "Its runs, timed or not, include those on the perfect crystal, and the semilocal search for the defect's structures."]}}